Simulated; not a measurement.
{"guest": "F", "face": "RuAl(100)", "about": "F in place of Al, from the face inwards. That bears on whether it gathers at the face of a growing film of RuAl, or is buried in it. The face was cut from the crystal with a = 2.99 Å, with Al outermost.", "method": "Plane-wave PAW DFT in VASP 6.6.1, with its usual datasets at 450 eV. rev-vdW-DF2 made the structures, from the proposals of the learned potential PET-MAD. RPBE, BEEF-vdW and r²SCAN+rVV10 are single points on those, with all lengths scaled to each one's own lattice. The face is an ideal one, in a small cell with no other defect, and energies are electronic unless they say otherwise. The slab is Al40Ru32, 11.8 Å thick with its lowest 24 atoms held, in a cell of 0.72 nm² by 25.5 Å. Its k-mesh is 3×3 for structures and 4×4 shifted for energies, which are extrapolated from a Gaussian smearing of 0.2 eV, and have a dipole correction. The slab's runs have no spin, and each state was tested for a magnet from one start in rev-vdW-DF2. Against rev-vdW-DF2's, lengths are +1.0% in RPBE, +0.6% in BEEF-vdW, -0.4% in r²SCAN+rVV10. The guest is counted from HF less ½ H2, in the gas, and the atom that it replaces from solid Al, which needn't be in equilibrium with this compound.", "search": "One Al atom was replaced in each of 3 of its planes. At each site, PET-MAD relaxed 32 starts up to 1.5 Å off the site, and DFT the lowest one or two that stayed within 2.4 Å of it and left the other atoms on theirs. Any structure in which whole planes of the film had slid was set aside, even if lower, since these values are for the unfaulted film. The guest may be lower between the atoms, on top of the face, or where a neighbour has filled the site, none of which is sought here, and nor is any barrier.", "known_errors": ["Our check against measurements, mostly quoted ones, had only lone atoms in pure metals, with no halogen and only two on a lattice site. It added the interstitials' zero-point energies. For the deepest H's energy against the enthalpy of solution in the bulk, in 14 cases (H), rev-vdW-DF2 was off by a mean 0.11 eV (24% of their mean size), and by 21% in the changes between them, which met our mark. The first figure is 42% in RPBE, 52% in BEEF-vdW and 23% in r²SCAN+rVV10. For the face's state against the deepest, beside the enthalpy of segregation, in 15 cases (C, S, Si and H), rev-vdW-DF2 was off by a mean 0.29 eV (23% of their mean size), and by 56% in the changes between them, which missed our mark. The first figure is 25% in RPBE, 25% in BEEF-vdW and 30% in r²SCAN+rVV10. Those on a lattice site were off by 0.70 eV (50%) and 0.75 eV (79%), against measurements that we had marked beforehand as weak.", "In random samples, the differences between a case's states and tops moved by a mean 0.01 eV (1% of their mean size) and at most 0.10 eV, in 174 cases, with two more k-points each way in rev-vdW-DF2. Lone atoms' formation energies then moved by a mean 0.01 eV (1% of their mean size) and at most 0.14 eV, in 171 cases. The Bader charges' grid wasn't tested.", "Our DFT code, a second code with its own datasets, differed on the energies between states and tops by a mean 0.02 eV (1% of their mean size) and at most 0.14 eV, in 122 cases, and in r²SCAN+rVV10 by a mean 0.02 eV (1% of their mean size) and at most 0.15 eV, in 122 cases. It didn't repeat the formation energies.", "On lattice sites, a larger slab moved those differences in rev-vdW-DF2 by a mean 0.11 eV (13% of their mean size) and at most 0.53 eV, in 18 cases, and the formation energies by a mean 0.09 eV (5% of their mean size) and at most 0.59 eV, in 20 cases.", "Between the atoms, a larger slab moved those differences in rev-vdW-DF2 by a mean 0.08 eV (4% of their mean size) and at most 0.37 eV, in 9 cases, and the formation energies by a mean 0.05 eV (4% of their mean size) and at most 0.20 eV, in 9 cases.", "With three times the starts, on the same potential, 1 of 119 states and 1 of 15 tops were new or over 0.05 eV lower."], "sites": [{"site_under_the_outermost_atoms_Å": 0.0, "outcome": "No minimum was found with the guest on that site. DFT's starts ended 2 with the guest over 2.4 Å from the site."}, {"site_under_the_outermost_atoms_Å": 2.8, "the_guest_lies": "in the site", "formation_energy_eV": {"rev-vdW-DF2": 5.51, "RPBE": 5.87, "BEEF-vdW": 5.58, "r²SCAN+rVV10": 5.79, "range": "0.36 eV, 6% of their mean size", "signs": "agree"}, "energy_over_that_at_5.8_Å_eV": {"rev-vdW-DF2": -0.22, "RPBE": -0.2, "BEEF-vdW": -0.22, "r²SCAN+rVV10": -0.21, "range": "0.02 eV, 9% of their mean size", "signs": "agree"}, "in_rev-vdW-DF2": {"move_off_the_site_Å": 0.48, "height_over_the_clean_face's_outermost_atoms_Å": -3.29, "nearest_neighbours_Å": {"Ru": [2.27, 2.27, 2.27, 2.27], "Al": [2.62]}, "bader_charge_e": -0.66, "largest_move_of_a_film_atom_Å": 0.12, "it_and_its_neighbours_Å": "F 0.00 0.00 -3.29; Ru 0.00 -2.06 -4.25; Ru 2.06 0.00 -4.25; Ru 0.00 2.07 -4.25; Ru -2.07 0.00 -4.25; Al 0.00 0.00 -5.91"}}, {"site_under_the_outermost_atoms_Å": 5.8, "the_guest_lies": "in the site", "formation_energy_eV": {"rev-vdW-DF2": 5.73, "RPBE": 6.07, "BEEF-vdW": 5.79, "r²SCAN+rVV10": 6.0, "range": "0.34 eV, 6% of their mean size", "signs": "agree"}, "in_rev-vdW-DF2": {"move_off_the_site_Å": 0.46, "height_over_the_clean_face's_outermost_atoms_Å": -5.33, "nearest_neighbours_Å": {"Ru": [2.29, 2.29, 2.29, 2.29], "Al": [2.6]}, "bader_charge_e": -0.66, "largest_move_of_a_film_atom_Å": 0.09, "it_and_its_neighbours_Å": "F 0.00 0.00 -5.33; Ru 0.00 2.07 -4.37; Ru -2.07 0.00 -4.37; Ru 0.00 -2.08 -4.37; Ru 2.08 0.00 -4.37; Al 0.00 0.00 -2.73"}}], "run_times": ["rev-vdW-DF2 single points on a crystal at several volumes in VASP, 2 runs (1 to 2 atoms): 364 to 379 s each on 16 vCPUs (AMD EPYC).", "RPBE single points on a crystal at several volumes in VASP, 2 runs (1 to 2 atoms): 19 to 29 s each on 16 vCPUs (AMD EPYC).", "BEEF-vdW single points on a crystal at several volumes in VASP, 2 runs (1 to 2 atoms): 347 to 378 s each on 16 vCPUs (AMD EPYC).", "r²SCAN+rVV10 single points on a crystal at several volumes in VASP, 2 runs (1 to 2 atoms): 96 to 100 s each on 16 vCPUs (AMD EPYC).", "a search with the learned potential PET-MAD, 4 runs (72 atoms): 42 to 72 s each on 16 vCPUs (AMD EPYC, Intel Xeon).", "rev-vdW-DF2 relaxation of a slab in VASP, with the learned potential PET-MAD choosing the steps, 8 runs (72 atoms): 922 to 3,432 s each on 16 vCPUs (AMD EPYC, Intel Xeon).", "rev-vdW-DF2 single point on a slab in VASP, with Bader's charges by critic2, 4 runs (72 atoms): 655 to 1,672 s each on 16 vCPUs (AMD EPYC).", "RPBE, BEEF-vdW and r²SCAN+rVV10 single points on a slab in VASP, 3 runs (72 atoms): 2,690 to 2,734 s each on 16 vCPUs (AMD EPYC, Intel Xeon).", "rev-vdW-DF2 test for spin in VASP, 3 runs (72 atoms): 1,536 to 2,073 s each on 16 vCPUs (AMD EPYC).", "rev-vdW-DF2 relaxation of a molecule, and its single points in four functionals, in VASP, 2 runs (2 atoms): 132 to 278 s each on 16 vCPUs (AMD EPYC, Intel Xeon)."]}